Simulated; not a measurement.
{"formula": "Y2Pd3Ga4", "space_group": "Cmce", "property": "orbital make-up of the electronic states", "method": {"name": "r²SCAN, with Löwdin's projections of the states", "program": "our DFT code", "known_error": "In our tests on 61 crystals, our DFT code and VASP agreed within 0.05 eV on a centre and 1 point on a share nine times in ten, but another choice of orbitals often changes a share by 10 to 60% of itself, and typically moves a centre by 0.1 eV, or by 0.3 for an early metal's d and 0.7 for a metal's p."}, "notes": ["Our DFT code projects the states on free atoms' orbitals, made orthogonal by Löwdin's method, and our own script averages over energy, so counts and shares are approximate.", "A shell's centre is the mean energy of the middle 80% of its filled states, over all its element's atoms, and its marks are the means around their 10% and 90% points. Its count includes its share of the bonds, so a formally empty shell has one too.", "Energies are from the Fermi level, and states are counted down to −12 eV, or −17 for Y 4d, Ga 4s and Ga 4p. A shell may have gaps between its marks, so its centre is a mean and needn't be a level. Weight in a distant band can pull a mark far out, and the centre too.", "Densities of states are of both spins, and are converged to about 5%, except beside narrow peaks and in dips. Those at the Fermi level are averaged over about 0.1 eV, so beside a steep edge they take in its tail.", "The rest of the states lies in shells that aren't named, such as most elements' outer s, or in no orbital, as between the atoms. Most metals' empty p shells aren't projected on, so their neighbours' counts and shares take in part of that weight.", "The d shell of Y is wide enough to take in part of the neighbours' states, so its weight in the filled states and at the Fermi level can be too high."], "values": {"filled_shells": {"Y 4d": {"electrons_per_atom": 2.1, "centre_eV": -2.37, "lower_mark_eV": -6.7, "upper_mark_eV": -0.2}, "Pd 4d": {"electrons_per_atom": 9.2, "centre_eV": -3.59, "lower_mark_eV": -5.0, "upper_mark_eV": -2.2}, "Ga 4s": {"electrons_per_atom": 1.1, "centre_eV": -6.58, "lower_mark_eV": -8.9, "upper_mark_eV": -1.9}, "Ga 4p": {"electrons_per_atom": 2.2, "centre_eV": -2.96, "lower_mark_eV": -6.7, "upper_mark_eV": -0.4}}, "states_at_the_fermi_level_per_eV_per_atom": 0.48, "mean_states_per_eV_per_atom_in_ranges_from_the_fermi_level": {"−1.5 to 0 eV": 0.5, "−0.3 to 0 eV": 0.51, "0 to 0.3 eV": 0.51, "0 to 1.5 eV": 0.44}, "shares_at_the_fermi_level_percent": {"Ga 4p": 38, "Y 4d": 37, "Pd 4d": 15, "Ga 4s": 4, "the rest": 5}, "states_at_the_fermi_level_per_eV_per_atom_of_its_element": {"Y 4d": 0.79, "Pd 4d": 0.22, "Ga 4s": 0.042, "Ga 4p": 0.41}}, "structure": {"cell": {"a": 5.717, "b": 15.063, "c": 7.528}, "sites": [["Y", "8f", 0, 0.11, 0.4088], ["Pd", "4a", 0, 0, 0], ["Pd", "8e", 0.25, 0.2685, 0.25], ["Ga", "8e", 0.25, 0.439, 0.25], ["Ga", "8f", 0, 0.178, 0.0196]], "relaxed_in": "r²SCAN", "starting_structure": "a calculated one from the Alexandria database"}, "ground_state": {"method": "r²SCAN", "program": "our DFT code", "energy_above_hull_meV_per_atom": 51, "magnetic_order": "none"}, "notes_on_the_results": {"notes": ["Within 1.5 eV of the Fermi level the density of states, per eV and atom and averaged over about 0.1 eV, is highest (0.59) at −0.45 eV. Within 1.5 eV of the Fermi level it is lowest (0.30) at +1.15 eV."]}, "run_times": {"this_property": ["Our DFT code, r²SCAN single point with density of states (18 atoms, 245 k-points, 1,296-point k-mesh for the density of states): 1.8 min on 16 vCPUs (Intel Xeon)."]}}